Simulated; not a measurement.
{"formula": "BaAuZnSn2", "space_group": "I-4m2", "property": "Mössbauer parameters", "of": {"nucleus": "197Au"}, "method": {"name": "r²SCAN", "program": "dft", "known_error": "Those of linear gold(I) were 11 to 38% too small, and those of square-planar gold(III) up to 1.9 mm/s off, most of all where the measured one is near zero."}, "notes": ["Spin–orbit coupling is left out, which can move the gradients at and beside Au and Sn. In our tests it moved some heavy elements' by next to nothing, and Bi's in Bi₂Se₃ by over half.", "The line was fitted to shifts from −1.47 to +2.45 mm/s, so one outside that range may be further off."], "values": {"sites": {"Au": {"isomer_shift_mm_per_s": null, "quadrupole_splitting_mm_per_s": -1.0, "Vzz_1e21_V_per_m2": -9.43, "asymmetry": 0, "Vzz_axis": "along c"}}}, "structure": {"cell": {"a": 4.813, "c": 11.347}, "sites": [["Ba", "2a", 0, 0, 0], ["Au", "2c", 0, 0.5, 0.25], ["Zn", "2d", 0, 0.5, 0.75], ["Sn", "4e", 0, 0, 0.3713]], "relaxed_in": "r²SCAN", "starting_structure": "a calculated one from the Alexandria database"}, "ground_state": {"method": "r²SCAN", "program": "dft", "energy_above_hull_meV_per_atom": 28, "magnetic_order": "none"}, "notes_on_the_results": {"notes": ["The parameters are for atoms at rest. Velocities are for the γ ray of 77.3 keV. The splitting has the sign of eQVzz, for the ground level's tabulated quadrupole moment Q of +547 mb (Stone, IAEA, INDC(NDS)-0833, 2021).", "At Au the isomer shift comes out as +2.72 mm/s.", "By Löwdin's projections in the DFT code, Au's d orbitals hold 9.67 electrons, and dxy + dx²−y² − (dxz + dyz)/2 − dz² is 0.00, with z along the axis of Vzz. These counts move charge from anions to cations, so they compare only between sites with like neighbours, and to about 0.03 electron. A positive imbalance makes Vzz more positive, but uneven p orbitals, which aren't counted, often outweigh it.", "The isomer shift is against a source in Pt, from the density at the nucleus by a straight line that is fitted to the measured shifts of 12 sites. It misses those by nearly a fifth of their range, so the shift isn't given as a value."]}, "run_times": {"this_property": ["r²SCAN single point with electric field gradients (5 atoms, 3,200 k-points): 84 s on 4 vCPUs (Intel Xeon).", "r²SCAN single point with electric field gradients on a coarser k-mesh as a check (5 atoms, 1,600 k-points): 31 s on 4 vCPUs (Intel Xeon).", "r²SCAN single point (5 atoms, 600 k-points): 22 s on 4 vCPUs (AMD EPYC).", "Together these used 9.1 vCPU-minutes."]}}